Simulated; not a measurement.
{"material": "amorphous Ba₀.₇Ta₀.₃O₁.₄₅ on Si₃Ge", "family": "amorphous insulators on silicon, germanium and other cubic channels", "design": {"channel": "Si3Ge", "host": "Ba", "guest": "Ta", "share": 0.3, "nitrogen": 0}, "what": "one cell of amorphous Ba₀.₇Ta₀.₃O₁.₄₅", "formula": "Ba28Ta12O58", "method": "Quenched from the melt with the learned potential PET-MAD, which also gave the vibrations, and relaxed with its cell in r²SCAN (our DFT code). The gap with vibrations is from one snapshot, so its difference from the gap at rest is noisy. A gap is at Γ. It passes over one filled level for every 20 anions, and up to as many empty ones that are spread over fewer than ten atoms. Our DFT code is version 0.2.0, and VASP is version 6.6.1, in our patched build r10. PET-MAD gives forces in two ways, as the gradient of its energy and by a quicker direct prediction, which needn't agree with it. This cell was quenched with the gradient, and the glasses in the method's own check against measurements with the direct forces. The optical permittivity is from r²SCAN in VASP.", "check_against_measurements": {"summary": "This method failed its check, against internal photoemission from one group on 12 channels and photoemission from seven groups on silicon. Between channels, a change in the insulator's conduction edge over the channel's valence edge was 0.68 eV off (root mean square), where 0.5 was allowed and predicting no change gives 0.70. A change of insulator was 0.69 eV off for electrons, against 0.64, and 0.87 for holes, against 0.92. Without silica, both were about twice as far off as predicting no change. Against internal photoemission, the conduction edges of insulators other than silica lay 0.5 eV too low on silicon, on average, and 0.5 eV too high on germanium. Barriers for holes were 0.7 eV too high on average, and Al₂O₃'s and HfO₂'s on silicon 0.9 to 2.3 eV too high. Nine of the alloy channels weren't compared, SiGe among them. The channel's gap, which the barrier for electrons subtracts, is unchecked, as are the density, the permittivity and the bonds.", "properties": {}}, "caveats": ["By our own rule, a cell is partly crystallised if its cations' strongest Bragg peak is over half a perfect crystal's. Glassy ones have 0.15 to 0.4 of it, and some lie between.", "The hybrid's gaps of these glasses can miss those of real films by about 2 eV either way. Silica's is 9.9 eV against a measured 8.9 (Afanas'ev and Stesmans, 2000)."], "quench_ps": 13.8, "partly_crystallised": false, "density_g_cm3": 5.725, "optical_permittivity_zz": 3.275, "gap_ev": {"r2scan": 2.85, "hse06": 3.745, "dielectric_dependent_pbe0": 4.924, "dielectric_dependent_pbe0_with_vibrations": 4.799}, "cations": {"Ba": {"anions_around": 5.786, "median_bond_angstrom": 2.709}, "Ta": {"anions_around": 5.0, "median_bond_angstrom": 1.898}}, "largest_force_left_ev_angstrom": 0.034, "structure_from_learned_potential": {"lattice_angstrom": [[12.846, 0.0, 0.0], [0.0, 12.846, 0.0], [0.0, 0.0, 12.846]], "sites_fractional": [["O", 0.2263, 0.5922, 0.3676], ["Ta", 0.0082, 0.7433, 0.9261], ["O", 0.2697, 0.1019, 0.4644], ["O", 0.6393, 0.8442, 0.5555], ["Ba", 0.3006, 0.9313, 0.5676], ["Ta", 0.0942, 0.6341, 0.4488], ["O", 0.9728, 0.3711, 0.0845], ["Ba", 0.7372, 0.3481, 0.0248], ["O", 0.6133, 0.0212, 0.3885], ["O", 0.8953, 0.3653, 0.6139], ["Ba", 0.4358, 0.1387, 0.3847], ["O", 0.6479, 0.8051, 0.3252], ["Ta", 0.6503, 0.5823, 0.7668], ["O", 0.1037, 0.9921, 0.6155], ["O", 0.1216, 0.6808, 0.8468], ["Ba", 0.1793, 0.4073, 0.3244], ["Ba", 0.6128, 0.6005, 0.2759], ["Ba", 0.9631, 0.5489, 0.6948], ["O", 0.1317, 0.4197, 0.9121], ["Ba", 0.2372, 0.2355, 0.6032], ["O", 0.3659, 0.9035, 0.1254], ["O", 0.662, 0.2243, 0.8724], ["Ta", 0.9995, 0.4441, 0.9624], ["Ba", 0.115, 0.1005, 0.3536], ["O", 0.1026, 0.7532, 0.0511], ["O", 0.5943, 0.7106, 0.1023], ["O", 0.835, 0.249, 0.18], ["O", 0.3361, 0.1274, 0.207], ["O", 0.0839, 0.229, 0.1972], ["Ta", 0.3779, 0.0805, 0.7964], ["Ta", 0.4502, 0.3907, 0.4931], ["O", 0.8501, 0.2987, 0.4164], ["Ba", 0.2784, 0.2784, 0.9785], ["O", 0.8892, 0.7963, 0.0215], ["O", 0.4623, 0.1712, 0.8922], ["O", 0.9966, 0.1873, 0.6444], ["O", 0.3786, 0.4023, 0.6193], ["O", 0.523, 0.5719, 0.7043], ["O", 0.9357, 0.0621, 0.1828], ["Ta", 0.5846, 0.8837, 0.4285], ["Ba", 0.8815, 0.4524, 0.2667], ["Ba", 0.2558, 0.8211, 0.9436], ["Ba", 0.4819, 0.5654, 0.0136], ["O", 0.7566, 0.5559, 0.673], ["O", 0.9148, 0.0244, 0.7402], ["O", 0.0442, 0.8842, 0.8916], ["Ta", 0.9673, 0.0319, 0.6039], ["O", 0.4402, 0.865, 0.4214], ["Ba", 0.8471, 0.7463, 0.4265], ["Ba", 0.8558, 0.9799, 0.9607], ["O", 0.6477, 0.046, 0.0273], ["O", 0.6475, 0.4913, 0.8815], ["O", 0.3861, 0.6817, 0.9116], ["O", 0.3549, 0.33, 0.403], ["O", 0.1911, 0.7692, 0.4766], ["O", 0.032, 0.511, 0.3923], ["O", 0.3127, 0.7519, 0.6844], ["Ba", 0.2732, 0.5554, 0.8016], ["Ba", 0.344, 0.6353, 0.5387], ["O", 0.2675, 0.1839, 0.804], ["O", 0.9361, 0.1167, 0.4738], ["O", 0.4976, 0.9878, 0.8462], ["Ba", 0.7795, 0.8549, 0.7102], ["O", 0.8999, 0.3945, 0.8711], ["O", 0.9568, 0.1639, 0.9812], ["Ta", 0.2768, 0.0167, 0.1384], ["O", 0.2862, 0.9664, 0.7911], ["Ba", 0.7889, 0.1243, 0.3337], ["Ta", 0.9611, 0.1955, 0.1264], ["O", 0.5071, 0.5137, 0.4438], ["Ta", 0.6054, 0.0875, 0.8962], ["O", 0.0854, 0.2945, 0.4672], ["O", 0.9781, 0.6762, 0.543], ["O", 0.2314, 0.0579, 0.0085], ["Ba", 0.4737, 0.7961, 0.7751], ["O", 0.9163, 0.728, 0.8057], ["Ba", 0.5659, 0.8861, 0.139], ["O", 0.7196, 0.4962, 0.1401], ["Ba", 0.7247, 0.4414, 0.5123], ["O", 0.8941, 0.9183, 0.5516], ["O", 0.1537, 0.5801, 0.5824], ["O", 0.3878, 0.4199, 0.9149], ["O", 0.1718, 0.9585, 0.2208], ["O", 0.6624, 0.7156, 0.8201], ["Ba", 0.7579, 0.6486, 0.0096], ["Ba", 0.5025, 0.3433, 0.7861], ["Ba", 0.848, 0.2233, 0.7829], ["Ba", 0.106, 0.782, 0.6703], ["O", 0.4113, 0.1041, 0.6606], ["Ba", 0.1063, 0.0635, 0.8421], ["O", 0.7106, 0.0215, 0.8206], ["O", 0.559, 0.2989, 0.5064], ["O", 0.9645, 0.5843, 0.9766], ["Ta", 0.9536, 0.2706, 0.5194], ["Ba", 0.0017, 0.8439, 0.1798], ["O", 0.7686, 0.5701, 0.3786], ["Ba", 0.2515, 0.7731, 0.2948], ["O", 0.0335, 0.727, 0.3364]]}, "structure_after_r2scan": {"lattice_angstrom": [[12.819, -0.313, 0.087], [-0.313, 12.744, -0.073], [0.087, -0.073, 12.337]], "sites_fractional": [["O", 0.2144, 0.6016, 0.3462], ["Ta", 0.0058, 0.7336, 0.9458], ["O", 0.2706, 0.1179, 0.4582], ["O", 0.6164, 0.8466, 0.581], ["Ba", 0.2968, 0.9481, 0.5502], ["Ta", 0.088, 0.6448, 0.4392], ["O", 0.9922, 0.3705, 0.0478], ["Ba", 0.6526, 0.3247, 0.0347], ["O", 0.6053, 0.0343, 0.4073], ["O", 0.8832, 0.37, 0.6204], ["Ba", 0.441, 0.1681, 0.382], ["O", 0.6599, 0.8198, 0.3396], ["Ta", 0.6761, 0.543, 0.7445], ["O", 0.0801, 0.9976, 0.6051], ["O", 0.102, 0.6284, 0.8765], ["Ba", 0.1712, 0.4097, 0.329], ["Ba", 0.6036, 0.599, 0.2723], ["Ba", 0.9709, 0.551, 0.6882], ["O", 0.2007, 0.466, 0.0031], ["Ba", 0.2349, 0.2472, 0.6118], ["O", 0.3625, 0.903, 0.1281], ["O", 0.6718, 0.1699, 0.8545], ["Ta", 0.0624, 0.4838, 0.9674], ["Ba", 0.1037, 0.1095, 0.3564], ["O", 0.1053, 0.7722, 0.0657], ["O", 0.5916, 0.7133, 0.1028], ["O", 0.8313, 0.2675, 0.1615], ["O", 0.356, 0.1446, 0.1839], ["O", 0.0779, 0.2466, 0.2027], ["Ta", 0.3587, 0.0766, 0.8107], ["Ta", 0.4514, 0.4128, 0.521], ["O", 0.8481, 0.2969, 0.4134], ["Ba", 0.3131, 0.2851, 0.0015], ["O", 0.8929, 0.8053, 0.0293], ["O", 0.4635, 0.1552, 0.9082], ["O", 0.9581, 0.1831, 0.6617], ["O", 0.3707, 0.4056, 0.6511], ["O", 0.5751, 0.4763, 0.6595], ["O", 0.9256, 0.08, 0.178], ["Ta", 0.5849, 0.8925, 0.4438], ["Ba", 0.8864, 0.4778, 0.224], ["Ba", 0.2651, 0.8226, 0.9262], ["Ba", 0.4721, 0.5745, 0.0072], ["O", 0.7706, 0.5988, 0.6439], ["O", 0.9013, 0.9978, 0.7568], ["O", 0.0629, 0.8515, 0.8687], ["Ta", 0.9415, 0.0282, 0.6112], ["O", 0.445, 0.8594, 0.4167], ["Ba", 0.838, 0.739, 0.4323], ["Ba", 0.8344, 0.9914, 0.9672], ["O", 0.6298, 0.0526, 0.0504], ["O", 0.7285, 0.4418, 0.8346], ["O", 0.3798, 0.6751, 0.8891], ["O", 0.3495, 0.3521, 0.4304], ["O", 0.187, 0.7862, 0.456], ["O", 0.0196, 0.5153, 0.3962], ["O", 0.3161, 0.7531, 0.6784], ["Ba", 0.268, 0.5611, 0.766], ["Ba", 0.3449, 0.6728, 0.4966], ["O", 0.2645, 0.1901, 0.8183], ["O", 0.9199, 0.1156, 0.4751], ["O", 0.4553, 0.9655, 0.8689], ["Ba", 0.7819, 0.82, 0.7218], ["O", 0.0371, 0.4203, 0.8329], ["O", 0.9603, 0.1615, 0.9706], ["Ta", 0.2883, 0.0244, 0.1285], ["O", 0.2603, 0.9693, 0.7672], ["Ba", 0.7807, 0.1302, 0.3209], ["Ta", 0.9603, 0.2184, 0.115], ["O", 0.4956, 0.5362, 0.4521], ["Ta", 0.587, 0.0558, 0.9077], ["O", 0.0775, 0.2936, 0.484], ["O", 0.985, 0.6956, 0.5453], ["O", 0.2541, 0.0489, 0.9863], ["Ba", 0.4933, 0.7953, 0.7621], ["O", 0.8998, 0.6943, 0.8373], ["Ba", 0.5596, 0.8849, 0.1589], ["O", 0.6934, 0.4882, 0.1261], ["Ba", 0.7302, 0.438, 0.495], ["O", 0.8617, 0.9172, 0.5513], ["O", 0.1578, 0.5937, 0.574], ["O", 0.4803, 0.3836, 0.9526], ["O", 0.1718, 0.9815, 0.2107], ["O", 0.6291, 0.6532, 0.8283], ["Ba", 0.7569, 0.6413, 0.0044], ["Ba", 0.5271, 0.2969, 0.7656], ["Ba", 0.8743, 0.2857, 0.8206], ["Ba", 0.1175, 0.7925, 0.668], ["O", 0.4153, 0.1117, 0.6778], ["Ba", 0.0924, 0.0569, 0.8418], ["O", 0.6653, 0.9431, 0.8547], ["O", 0.5496, 0.311, 0.5056], ["O", 0.968, 0.5853, 0.0322], ["Ta", 0.94, 0.2683, 0.5269], ["Ba", 0.9873, 0.8717, 0.1922], ["O", 0.7662, 0.5697, 0.3554], ["Ba", 0.2226, 0.7672, 0.2426], ["O", 0.0202, 0.7262, 0.3235]]}, "run_times": ["r²SCAN and HSE06 on the channel's crystal in our DFT code (8 atoms): 120 s on 16 vCPUs (Intel Xeon).", "melt and quench of the insulator on the channel with PET-MAD, 10 runs (202 atoms): 482 to 1,589 s each on 16 vCPUs (AMD EPYC, Intel Xeon).", "r²SCAN relaxation of the stack in our DFT code, 10 runs (202 atoms): 162 to 813 s each on 16 vCPUs (AMD EPYC, Intel Xeon).", "melt, quench and vibrations of the glass with PET-MAD, on its energy's gradient, 6 runs (98 atoms): 1,800 to 1,839 s each on 4 vCPUs (Intel Xeon).", "r²SCAN relaxation of the glass in our DFT code, 6 runs (98 atoms): 556 to 1,153 s each on 16 vCPUs (AMD EPYC, Intel Xeon).", "levels of the glass in our DFT code, once with HSE06 and twice with dielectric-dependent PBE0, 6 runs (98 atoms): 364 to 1,036 s each on 16 vCPUs (AMD EPYC, Intel Xeon)."]}